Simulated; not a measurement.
{"formula": "Na(C2H5O2N)(NO3)", "space_group": "Cc", "property": "dielectric response", "method": {"name": "r²SCAN perturbation theory, at 0 K", "program": "dft"}, "notes": ["Harmonic stretches of bonds to H lie several per cent above the real ones.", "Any group that turns in the real crystal, and would add to the static permittivity, is held here in one orientation.", "The indices and the reflectance, at normal incidence, hold well below the gap and above the vibrations, and the polarisability is by Clausius and Mossotti's relation. A single permittivity is a mean over directions, and the single index and the reflectance follow from the mean electronic permittivity. The principal indices are listed lowest first, and the birefringence is their spread.", "Tensors have x along a and y in the plane of a and b, and a Born tensor is that of the atom at its site's listed position, with a row for each direction of the field. An element's sites are numbered in the structure's order.", "The listed frequencies are harmonic, at Γ and transverse, with each degenerate set given once. Stability away from Γ wasn't calculated.", "The static permittivity is for a cell that keeps its shape, so it leaves out any part from a piezoelectric strain.", "The remaining notes are on the crystal's structure and ground state.", "The gap in r²SCAN is typically 20 to 30% too narrow, by our tests."], "caution": "Some of these results are doubtful; see the notes after them.", "values": {"static_permittivity": 5.8, "electronic_permittivity": 2.27, "ionic_permittivity": 3.53, "refractive_index": 1.51, "principal_refractive_indices": [1.417, 1.541, 1.557], "birefringence": 0.139, "reflectance_below_the_gap": 0.041, "electronic_polarisability_Å3_per_formula_unit": 10.5, "static_permittivity_tensor": [[4.31, 0, -0.89], [0, 6.38, 0], [-0.89, 0, 6.71]], "electronic_permittivity_tensor": [[2.05, 0, -0.11], [0, 2.42, 0], [-0.11, 0, 2.34]], "born_charges_e": [{"site": "Na", "mean": 1.11, "tensor": [[1.12, 0.04, 0.01], [0.06, 1.09, 0.04], [0.13, 0.03, 1.13]]}, {"site": "C1", "mean": 0.15, "tensor": [[0.14, -0.11, -0.05], [-0.15, -0.2, -0.43], [-0.03, -0.18, 0.52]]}, {"site": "C2", "mean": 1.54, "tensor": [[0.47, -0.27, 0.54], [-0.31, 1.69, 0.02], [0.76, 0.21, 2.46]]}, {"site": "O1", "mean": -1.01, "tensor": [[-0.65, 0.37, 0.26], [0.36, -1.63, -0.27], [0.25, -0.31, -0.75]]}, {"site": "O2", "mean": -1.36, "tensor": [[-0.9, 0, -0.06], [0.07, -1.17, -0.36], [0.01, -0.71, -2.0]]}, {"site": "O3", "mean": -1.33, "tensor": [[-0.78, 0.17, -0.29], [0.09, -1.57, 0.38], [-0.49, 0.59, -1.66]]}, {"site": "O4", "mean": -1.05, "tensor": [[-1.02, -0.06, 0.72], [-0.06, -0.72, 0.06], [0.69, 0.07, -1.4]]}, {"site": "O5", "mean": -1.0, "tensor": [[-0.6, 0.23, 0.31], [0.18, -1.47, -0.49], [0.27, -0.49, -0.93]]}, {"site": "N1", "mean": -0.71, "tensor": [[-0.5, 0.06, 0.16], [0.19, -0.96, 0.03], [0.33, -0.04, -0.67]]}, {"site": "N2", "mean": 1.85, "tensor": [[1.01, 0.21, -1.28], [0.22, 2.62, 0.15], [-1.26, 0.13, 1.91]]}, {"site": "H1", "mean": 0.14, "tensor": [[0.15, 0, 0.03], [-0.01, 0.14, 0.1], [-0.01, 0.04, 0.14]]}, {"site": "H2", "mean": 0.05, "tensor": [[0.05, 0.04, 0.06], [0.08, 0.11, 0.07], [0.08, 0, -0.01]]}, {"site": "H3", "mean": 0.56, "tensor": [[0.73, -0.1, -0.4], [-0.15, 0.27, 0.14], [-0.67, 0.15, 0.66]]}, {"site": "H4", "mean": 0.63, "tensor": [[0.28, -0.12, 0], [-0.28, 1.34, 0.21], [-0.04, 0.29, 0.26]]}, {"site": "H5", "mean": 0.43, "tensor": [[0.5, 0.01, 0], [0.05, 0.45, 0.05], [-0.01, -0.03, 0.34]]}], "infrared_active_frequencies_cm-1": [19, 51, 58, 65, 67, 70, 71, 82, 90, 103, 107, 114, 115, 116, 126, 126, 136, 137, 139, 151, 162, 168, 186, 190, 194, 237, 240, 268, 290, 340, 342, 447, 449, 507, 510, 575, 584, 685, 688, 725, 727, 727, 729, 830, 830, 900, 905, 938, 945, 1049, 1054, 1077, 1080, 1136, 1141, 1166, 1173, 1333, 1341, 1350, 1356, 1385, 1394, 1396, 1405, 1417, 1425, 1466, 1472, 1549, 1554, 1600, 1638, 1659, 1663, 1671, 1676, 2952, 2957, 3065, 3078, 3092, 3109, 3149, 3150, 3422, 3423], "permittivity_that_each_adds": [0.06, 0.1, 0.23, 0.0, 0.46, 0.06, 0.0, 0.09, 0.22, 0.14, 0.21, 0.11, 0.02, 0.04, 0.22, 0.16, 0.0, 0.02, 0.14, 0.08, 0.07, 0.21, 0.02, 0.01, 0.04, 0.0, 0.07, 0.25, 0.01, 0.01, 0.15, 0.0, 0.0, 0.03, 0.01, 0.0, 0.0, 0.0, 0.01, 0.0, 0.0, 0.0, 0.0, 0.0, 0.0, 0.0, 0.0, 0.0, 0.01, 0.0, 0.0, 0.0, 0.0, 0.0, 0.0, 0.0, 0.0, 0.0, 0.0, 0.0, 0.0, 0.05, 0.0, 0.06, 0.0, 0.0, 0.01, 0.0, 0.0, 0.02, 0.0, 0.03, 0.0, 0.0, 0.0, 0.0, 0.0, 0.0, 0.02, 0.01, 0.0, 0.01, 0.0, 0.0, 0.0, 0.0, 0.0], "other_optical_frequencies_cm-1": [], "highest_polar_longitudinal_frequency_cm-1": 3428}, "structure": {"cell": {"a": 14.257, "b": 5.23, "c": 9.041, "beta": 119.05}, "sites": [["Na", "4a", 0, 0.2454, 0], ["C", "4a", 0.2216, 0.3073, 0.7894], ["C", "4a", 0.2416, 0.4084, 0.2853], ["O", "4a", 0.0083, 0.0333, 0.277], ["O", "4a", 0.1835, 0.2959, 0.1479], ["O", "4a", 0.3158, 0.3088, 0.4169], ["O", "4a", 0.4831, 0.2378, 0.9551], ["O", "4a", 0.4901, 0.0542, 0.7456], ["N", "4a", 0.2855, 0.1978, 0.9607], ["N", "4a", 0.4938, 0.2529, 0.8253], ["H", "4a", 0.1369, 0.271, 0.7438], ["H", "4a", 0.2436, 0.2099, 0.7039], ["H", "4a", 0.2473, 0.2233, 0.0324], ["H", "4a", 0.2989, 0.0034, 0.9513], ["H", "4a", 0.3584, 0.2875, 1.0208]], "relaxed_in": "r²SCAN", "starting_structure": "a measured one from the Crystallography Open Database"}, "ground_state": {"method": "r²SCAN", "program": "dft", "energy_above_hull_meV_per_atom": 343, "magnetic_order": "none"}, "notes_on_the_results": {"notes": ["Of the 3.53 that the ions add to the mean permittivity, 0.46 comes from the vibration at 67 cm⁻¹ (kinetic energy 51% O, 16% C, 15% N and 11% Na). The lowest vibration that adds 0.1 or more is at 58 cm⁻¹ (75% O and 16% N), and adds 0.23. The polar vibrations' mean frequency, weighted by what each adds and taken over inverse squares, is 98 cm⁻¹. That leaves out those under 51 cm⁻¹, which together add only 0.06.", "The lowest optical vibration's kinetic energy is 89% O, and the highest one's 93% H.", "The lowest frequency is too near zero to tell whether the crystal would distort, since for such a vibration a real one under 20 cm⁻¹ can't be told from an imaginary one."], "on_the_method": {"known_error": "In our tests against measurements, in r²SCAN, electronic permittivities of main-group and closed-shell compounds were typically 4% too high (65 crystals), and static ones under 20 were 4% off (85, mostly measured at room temperature), but no tested crystal was molecular or hydrogen-bonded."}}, "run_times": {"this_property": ["r²SCAN DFPT Γ-point phonons, permittivity and Born charges with their ground state (30 atoms, 36 k-points, further k-points of its own for the field's response): 86 s on 16 vCPUs (AMD EPYC)."]}}